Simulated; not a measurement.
{"formula": "CsRbNpF6", "space_group": "P-31c", "property": "relaxed structure and formation energy", "method": {"name": "r²SCAN+U (U = 1 eV on Np)", "program": "dft", "known_error": "On 18 oxides and halides of Np and Pu in our tests, each left out of the fit of its elements' energies, it missed measured formation enthalpies by 0.04 eV per atom on average, but, partly against estimated enthalpies, it put some halides 0.05 to 0.27 too low."}, "notes": ["The values with spin–orbit coupling rest on a further run, with no atom moved and the spins started along c. All the others leave it out.", "The hull is built from a list of measured and predicted phases of these elements, in the same method. Most of those were relaxed by a learned potential and then loosely by DFT, which in a few left the potential's cell as it was.", "The energies of the metals with a U, and of O₂, F₂ and Cl₂, each have a shift that is fitted to measured formation enthalpies.", "In our tests on halides, partly against estimated enthalpies, the method favoured trivalent Np too much, by up to 0.25 eV per atom, which bears on the energy above the hull.", "The formation energy is relative to bcc Cs, bcc Rb, Np's fitted energy and F₂'s fitted energy.", "Our list of phases has no other structure of this formula, so none was compared.", "The moments on neptunium are the spins alone, without the orbital moment, which opposes the spin and is usually as large or larger. The real moments on neptunium, and their order, may be quite different, or they may vanish.", "Neptunium has no stable isotope, so this crystal is radioactive.", "The formation energy isn't corrected for spin–orbit coupling.", "In our tests on NpO₂ and PuO₂, the gap in r²SCAN+U was 0.9 to 1.4 eV too narrow (against the measured gaps in McCleskey et al., J. Appl. Phys. 113, 013515, 2013).", "With spin–orbit coupling a gap in r²SCAN+U is usually too narrow, so it needn't be nearer the real one than the gap without.", "r²SCAN+U can choose the wrong magnetic order, or give one to a crystal that really has none."], "caution": "Some of these results are doubtful; see the notes after them.", "values": {"formation_energy_eV_per_atom": -3.555, "energy_above_hull_meV_per_atom": 51, "band_gap_eV": 2.95, "gap_is_direct": true, "least_direct_gap_eV": 2.95, "density_g_per_cm3": 4.22, "volume_Å3_per_atom": 24.87, "magnetic_order": "ferromagnetic", "kind_of_order_is_decided_in_this_method": false, "net_moment_μB_per_formula_unit": 3.0, "band_gap_with_spin_orbit_eV": 2.75, "dimensions_of_bonding": 3, "is_polar": false, "nearest_neighbours_Å": {"Np–F": 2.17, "Rb–F": 2.82, "Cs–F": 3.02}, "neighbours": {"Cs": "6 F at 3.02 Å [CsF₆ octahedron, angles 83 to 97°]", "Rb": "6 F at 2.82 Å", "Np": "6 F at 2.17 Å [NpF₆ octahedron, angles 85 to 94°]", "F": "1 Np at 2.17 Å, 1 Rb at 2.82 Å and 1 Cs at 3.02 Å"}, "lowest_mixture_of_other_formulas": [{"formula": "Cs2NpF6", "space_group": "P-3m1", "share_of_atoms": 0.5, "formation_energy_eV_per_atom": -3.6, "structure_is_from": "OQMD"}, {"formula": "Rb2NpF6", "space_group": "Cmcm", "share_of_atoms": 0.5, "formation_energy_eV_per_atom": -3.613, "structure_is_by_analogy": true}], "energy_above_that_mixture_meV_per_atom": 51}, "structure": {"cell": {"a": 6.948, "c": 10.71}, "sites": [["Cs", "2b", 0, 0, 0], ["Rb", "2c", "1/3", "2/3", 0.25], ["Np", "2d", "2/3", "1/3", 0.25], ["F", "12i", 0.0672, 0.4062, 0.6402]], "relaxed_in": "r²SCAN+U (U = 1 eV on Np)", "before_relaxation": {"source": "a calculated one from the Alexandria database", "space_group": "P-31c", "cell": {"a": 7.074, "c": 10.158}, "sites": [["Cs", "2b", 0, 0, 0], ["Rb", "2c", "1/3", "2/3", 0.25], ["Np", "2d", "2/3", "1/3", 0.25], ["F", "12i", 0.0716, 0.4096, 0.6352]]}}, "notes_on_the_results": {"notes": ["DFT reaches this structure both by itself and after a learned potential has taken the relaxation's first steps. No distortion of lower symmetry was looked for, except any that an order of spins or orbitals brings, so the crystal may be unstable against one.", "The lowest orders that were compared lie within 1 meV per magnetic atom of each other, so in this method the crystal would order only below about 10 K, if at all, unless other pairs of spins couple more strongly.", "The magnetic order is undecided, since the lowest states are too close to rank with confidence.", "Occupations of the f shells' natural orbitals, out of 1 for each spin, with U = 1 eV on Np: Np, majority 1.00 × 3, 0.12, 0.11 × 2, 0.00 and minority 0.10, 0.09 × 2, 0.03 × 3, 0.00. These 5f orbitals are found without spin–orbit coupling, which would mix them, so the real states are combinations of them.", "The electrons with a U may settle in several states, and this is the lowest that a search found in this cell.", "The band gap is direct, at M. Both edges of the gap belong to the majority spin."]}, "run_times": {"relaxation_and_ground_state": ["The learned potential PET-OMat, first guess at the structure, which DFT may not use (18 atoms): 11 s on 4 vCPUs (AMD EPYC).", "r²SCAN+U single point, 18 runs (18 atoms): from 12 s (24 k-points, light settings) to 15 min (32 k-points, spin-polarised) on 4 vCPUs, summing to 72 min.", "r²SCAN+U single point, 6 runs (spin-polarised): from 24 s (36 atoms, 12 k-points, light settings) to 45 s (18 atoms, 81 k-points) on 16 vCPUs, summing to 3.4 min.", "r²SCAN+U search for the lowest filling of the orbitals, 3 runs (18 atoms, spin-polarised, light settings): from 14 s (12 k-points) to 3.5 min (2×2×2 k-mesh) on 4 vCPUs (AMD EPYC), summing to 7.1 min.", "r²SCAN+U relaxation, 3 runs (18 atoms, spin-polarised): from 20 s (18 k-points, 3 steps) to 81 s (24 k-points, 6 steps) on 16 vCPUs, summing to 3.0 min.", "r²SCAN+U single point with band energies, 2 runs (18 atoms, 81 k-points, spin-polarised): 15 s (bands at 10 k-points) and 22 s (bands at 25 k-points) on 16 vCPUs.", "r²SCAN+U single point with band energies (18 atoms, 18 k-points, bands at 10 k-points, spin-polarised): 32 s on 4 vCPUs (AMD EPYC).", "r²SCAN+U+SOC single point with band energies, 2 runs (18 atoms, 18 k-points): 65 s (bands at 10 k-points) and 2.5 min (with a search for the band edges over many further k-points) on 16 vCPUs (AMD EPYC).", "Together these used 8.1 vCPU-hours."]}}